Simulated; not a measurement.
{"property": "adsorption energy", "adsorbate": "BMe3", "adsorbate_name": "trimethylborane", "adsorbate_formula": "C3H9B", "surface": "bare monoclinic ZrO₂(-111)", "series": ["Adsorption of compounds of B on bare monoclinic ZrO₂(-111), changing the ligands", "Adsorption of the compounds MMe3 on bare monoclinic ZrO₂(-111), changing the central atom M", "Adsorption of BMe3 on bare oxides, changing the oxide"], "definition": "The energy of the slab with one adsorbate, less those of the relaxed clean slab and the free adsorbate, so that a negative one means binding. It has no zero-point, thermal or spin–orbit term.", "method": "Plane-wave PAW DFT, with a dipole correction and Gaussian smearing of 0.01 eV, extrapolated to none. r²SCAN+rVV10 relaxed the slabs at a cutoff of 570 eV with the Γ point. rev-vdW-DF2, RPBE-D3, HSE06-D3 and ωB97M-V are self-consistent single points on those structures, at 510 eV (570 for ωB97M-V). D3 is the dftd3 library's, with zero damping for RPBE and Becke–Johnson damping for HSE06. The free adsorbate is in a box, at Γ, relaxed from a conformer that the learned potential OrbMol chose. The DFT code's cutoffs are the middle of a smooth edge, and its single points have its search for lower electronic states. The slab's runs have no spin, and that with the adsorbate was tested for a magnetic state.", "slab": "The slab was cut from the bulk crystal, with 3 trilayers, of which the lowest is held. Its back is bare and relaxed. Its cell has 72 O and 36 Zr, and one adsorbate on one side, which is 0.75 per nm².", "search": "The learned potential PET-MAD with D3 and another learned potential proposed poses from 240 starts and 48 further moves. DFT took a few steps in 10 trials, and went on to relax 3. The search was for the whole molecule, and didn't look for its reactions, whose products may lie much lower. Starts were put in contact, so a barrier may lie between the gas and a structure here.", "known_errors": "Against 25 measured energies of small molecules on bare MgO, TiO₂ and ZnO, r²SCAN+rVV10 passed our check. It missed them by 0.12 eV on average (20% of their mean), always binding too strongly, and changes between like cases by 0.08 eV (23%). The other methods' errors in the energies were 9% in rev-vdW-DF2, 17% in RPBE-D3, 24% in HSE06-D3 and 19% in ωB97M-V. None of those adsorbates had B, so this case counts as unchecked. In 76 adsorptions of molecules on silicon and, less often, its oxide and nitride, mostly weak ones, the mean differences from our values corrected to CCSD(T) were 8% (0.05 eV) for r²SCAN+rVV10, 10% for rev-vdW-DF2, 12% for ωB97M-V, 15% for RPBE-D3 and 17% for HSE06-D3. In 70 random cases, two searches that were at least as thorough as this one differed by over 0.05 eV in five (by up to 1.2 eV, or about 50%), and in a sixth only one of them found a minimum with the molecule whole. So a lower structure is missed in a few per cent or more. In 25 cases, 1.3 to 2 times the area moved the energy by 0.02 eV on average (1%), and 0.19 at most. In 27 cases on nine crystalline faces, a slab half as thick again moved it by 0.01 eV on average (1%) and 0.08 at most, but on rutile TiO₂(110) the thickness moved it by up to 0.3 eV (12%).", "adsorption_energy_eV": {"r²SCAN+rVV10": -1.39, "rev-vdW-DF2": -1.13, "RPBE-D3": -0.97, "HSE06-D3": -1.58, "ωB97M-V": -1.47}, "agreement": "The 5 functionals agree on the sign. They span 0.61 eV, or 44% of r²SCAN+rVV10's value.", "log10_of_the_desorption_rate_per_s": {"about": "Only an estimate, which takes the binding energy for the barrier. Its prefactor of 1e16 per second is assumed, and could be off by two or three powers of ten. Each 0.1 eV of error in the energy is about another, and r²SCAN+rVV10 mostly binds too strongly, so the true rate is probably higher, and may lie outside the range. A reaction may come first.", "150 °C": {"r²SCAN+rVV10": -1, "range_over_the_functionals": [-3, 4]}, "300 °C": {"r²SCAN+rVV10": 4, "range_over_the_functionals": [2, 7]}}, "in_r²SCAN+rVV10": {"geometry": {"about": "A bond here is a distance within 0.4 Å of the sum of two covalent radii, or 0.3 Å with H.", "binding": "Its B is bonded to 1 O of the surface; 3 of its C are each bonded to 1 Zr of the surface.", "bonds_to_the_surface": {"adsorbate B (which had bonds to 3 C) to surface O (which had bonds to 3 Zr)": {"ang": [1.58], "bond_index_ICOBI": [0.7]}, "adsorbate C (which had bonds to 1 B and 3 H) to surface Zr (which had bonds to 6 O)": {"ang": [2.66, 2.75, 2.89], "bond_index_ICOBI": [0.13, 0.1, 0.07]}}, "height_of_its_lowest_B_over_the_outermost_O_ang": 1.04, "its_most_changed_bonds_free_and_adsorbed_ang": {"B–C": [[1.567, 1.641], [1.567, 1.64], [1.568, 1.623]], "C–H": [[1.091, 1.108], [1.091, 1.105], [1.093, 1.102], [1.091, 1.098]]}, "angles_free_and_adsorbed_deg": {"at its bonded B": [[119.6, 120.1, 120.3], [107.5, 112.7, 112.7]]}, "largest_move_in_the_slab_but_for_H_ang": {"O": 0.19}, "shortest_distance_to_its_periodic_images_ang": 7.99}, "parts_of_the_energy_eV": {"straining_the_slab": 0.25, "straining_the_adsorbate": 1.13, "joining_the_two_in_those_shapes": -2.77}, "rVV10's_term_within_the_whole_eV": -0.46, "bader_charges_e": {"net_on_the_adsorbate's_atoms": 0.02, "at_its_closest_bonds_before_and_after": {"adsorbate B (which had bonds to 3 C)": [2.08, 2.08], "surface O (which had bonds to 3 Zr)": [-1.36, -1.46], "adsorbate C (which had bonds to 1 B and 3 H)": [-0.67, -0.68], "surface Zr (which had bonds to 6 O)": [2.65, 2.66]}}, "dipole_of_the_free_adsorbate_debye": 0.04, "shift_of_the_vacuum_level_on_adsorption_eV": -0.1, "other_relaxed_structures": [{"binding": "Its B is bonded to 1 O of the surface; 1 of its C is bonded to 1 Zr of the surface.", "closest_bonds": ["adsorbate B (which had bonds to 3 C) to surface O (which had bonds to 2 Zr), 1.54 Å", "adsorbate C (which had bonds to 1 B and 3 H) to surface Zr (which had bonds to 6 O), 2.57 Å"], "energy_from_the_same_zero_eV": -1.22}, {"binding": "1 of its C is bonded to 1 Zr of the surface.", "closest_bonds": ["adsorbate C (which had bonds to 1 B and 3 H) to surface Zr (which had bonds to 6 O), 2.83 Å"], "energy_from_the_same_zero_eV": -0.75}], "structure": {"about": "In Å, from the slab's nearest atom, with z along the outward normal.", "cell_ang": [[11.97, 0.0, 0.0], [-4.981, 11.115, 0.0], [0.0, 0.0, 30.0]], "adsorbate": ["B -0.27 0.01 1.56", "C 0.51 -1.27 2.17", "H 0.47 -1.29 3.26", "H 1.58 -1.25 1.91", "H 0.09 -2.26 1.89", "C -1.90 -0.08 1.77", "H -2.07 -0.20 2.85", "H -2.48 0.84 1.55", "H -2.42 -0.94 1.33", "C 0.23 1.43 2.22", "H -0.06 1.39 3.28", "H -0.27 2.34 1.87", "H 1.31 1.60 2.26"], "nearest_atoms_of_the_slab": ["O 0.00 0.00 0.00", "O -3.66 -2.67 0.52", "O 2.74 1.03 0.51", "O -0.01 3.85 0.05", "O -0.69 -3.69 0.07", "Zr -2.00 0.41 -0.85", "Zr 0.54 -2.14 -0.59", "O -3.95 -0.15 -0.59", "Zr 1.18 1.94 -0.31", "O -3.13 2.20 -0.60", "O 2.55 -1.51 -0.62", "O -1.51 -1.60 -1.37", "O 1.77 -3.86 -0.40", "Zr -5.21 -1.82 -0.39", "Zr -2.57 -3.54 -0.90", "O -0.76 1.96 -1.57", "O 2.44 3.59 -0.39", "Zr -1.89 3.87 -0.91", "Zr -5.16 1.62 -0.66", "O -2.98 4.69 0.53", "Zr 3.75 0.17 -0.93"]}}, "orbital_levels_from_the_vacuum_eV": {"about": "A thin slab's edges differ from a thick crystal's, and may be those of either face. An empty level within 1.2 eV of the vacuum is left out.", "r²SCAN+rVV10": {"clean_slab_over_the_whole_zone": {"highest_filled": -6.85, "lowest_empty": -2.74}, "free_adsorbate": {"highest_filled": -7.38}, "with_the_adsorbate_on_the_mesh": {"highest_filled": -6.71, "lowest_empty": -2.64, "shares_of_those_on_the_adsorbate": [0.53, 0.01]}}, "HSE06": {"clean_slab_over_the_whole_zone": {"highest_filled": -7.54, "lowest_empty": -2.34}, "free_adsorbate": {"highest_filled": -8.11}, "with_the_adsorbate_on_the_mesh": {"highest_filled": -7.37, "lowest_empty": -2.25, "shares_of_those_on_the_adsorbate": [0.58, 0.01]}}}, "runs_below": "They are those on the slab with its adsorbate, and any that ran out of memory. The references' had like inputs, and are left out with their warnings. The first steps were stopped after six on purpose, which the DFT code can call a failure.", "run_times": ["relaxations with a learned potential, and not DFT (121 atoms): 37 s on one shared H100.", "search for poses with the learned potential PET-MAD-S 1.6.0 and D3 (121 atoms): 1,165 s on 16 vCPUs (AMD EPYC).", "r²SCAN+rVV10 first steps from several poses in the DFT code, 3 runs (121 atoms): 277 to 1,191 s each on 8 vCPUs (Intel Xeon).", "r²SCAN+rVV10 relaxation, 2 runs (121 atoms): 167 to 266 s each on 8 vCPUs (AMD EPYC, Intel Xeon).", "r²SCAN+rVV10 single point, 2 runs (121 atoms): 462 to 642 s each on 8 vCPUs (Intel Xeon).", "run in the DFT code that needed more memory, 2 runs: 174 to 1,444 s each on 8 vCPUs (AMD EPYC, Intel Xeon).", "r²SCAN+rVV10 single point (121 atoms): 236 s on 16 vCPUs (Intel Xeon).", "rev-vdW-DF2 and RPBE single points (121 atoms): 103 s on 8 vCPUs (Intel Xeon).", "HSE06 single point (121 atoms): 1,844 s on 8 vCPUs (Intel Xeon).", "ωB97M-V single point (121 atoms): 1,161 s on 16 vCPUs (AMD EPYC)."]}